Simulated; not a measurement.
{"formula": "Zr8Fe3Cu", "space_group": "C222", "property": "plasma frequency and Fermi velocity", "method": {"name": "r²SCAN", "program": "The DFT code and BoltzTraP2 26.3.1", "known_error": "In our tests on 28 metals, its plasma frequencies missed the measured ones by 13% in the median and were mostly too high, most of all in the magnets Fe and FeSn, at 1.7 and 2.6 times the measured."}, "notes": ["BoltzTraP2 interpolated the bands from 1144 irreducible k-points. The sums over the Fermi surface are at 300 K, without spin–orbit coupling. The plasma frequency is Drude's, unscreened. All electrons are taken to have one mean free path λ, which isn't calculated. Correlations that make electrons heavier are left out.", "These are the figures of the magnetic order that is given, and can change much with that order.", "The remaining notes are on the crystal's structure and ground state.", "r²SCAN puts the magnetic metals Cr, Fe and Co too low in energy beside many of their compounds, so one that has been made can seem unstable, most of all where that element is among its competing phases.", "r²SCAN can give a metal moments that are too large, or that the real one lacks, and can choose the wrong order."], "values": {"plasma_frequency_eV": 2.3, "rms_fermi_velocity_1e5_m_per_s": 1.84, "resistivity_times_mean_free_path_1e-16_ohm_m2": 19.9, "lowest_plasma_frequency_eV": 2.18, "highest_plasma_frequency_eV": 2.51, "resistivity_times_mean_free_path_along_best_axis_1e-16_ohm_m2": 16.6, "resistivity_times_mean_free_path_along_worst_axis_1e-16_ohm_m2": 23.4, "spin_polarisation_of_current_percent": 29}, "structure": {"cell": {"a": 5.286, "b": 9.329, "c": 9.275}, "sites": [["Zr", "4k", 0.25, 0.25, 0.5845], ["Zr", "4k", 0.25, 0.25, 0.9133], ["Zr", "8l", 0.2477, 0.4144, 0.2481], ["Fe", "2a", 0, 0, 0], ["Fe", "2b", 0, 0.5, 0], ["Fe", "2c", 0.5, 0, 0.5], ["Cu", "2d", 0, 0, 0.5]], "relaxed_in": "r²SCAN", "starting_structure": "a calculated one, made by putting other elements into a structure from the Materials Project or the Crystallography Open Database and relaxing it with the learned potential PET-OMat"}, "ground_state": {"method": "r²SCAN", "program": "dft", "energy_above_hull_meV_per_atom": 93, "magnetic_order": "ferromagnetic"}, "notes_on_the_results": {"notes": ["The plasma frequency is 2.51 eV along b, 2.20 along c and 2.18 along a, with a root mean square of 2.30.", "The resistivity times λ is 16.6 × 10⁻¹⁶ Ω m² along b, 20.8 along a and 23.4 along c, with a harmonic mean of 19.9.", "The mean plasma frequency is 1.85 eV for the majority spin and 1.37 eV for the minority spin, which add in squares. In these sums the two spins have 0.38 and 0.77 states per eV and atom, with root-mean-square velocities of 2.57 and 1.33 × 10⁵ m/s. With one relaxation time, the current's spin polarisation is 29%, in favour of the majority spin."]}, "run_times": {"this_property": ["r²SCAN single point with band energies, 9 runs (12 atoms, 384 k-points, spin-polarised): from 49 s (bands at 65 k-points) to 1.9 min (bands at 381 k-points) on 16 vCPUs (AMD EPYC), summing to 14 min.", "BoltzTraP2, band interpolation and Boltzmann transport, 4 runs (12 atoms, 23 bands): from 6 s (65 irreducible k-points) to 13 s (1,144 irreducible k-points) on 4 vCPUs, summing to 34 s.", "Together these used 3.7 vCPU-hours."]}}